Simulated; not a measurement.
{"formula": "Tl2TiBr6", "space_group": "Fm-3m", "property": "band gap", "method": {"name": "HSE06, without phonons or spin–orbit coupling, but for the values that name the coupling", "program": "dft", "known_error": "We have no test on such crystals, and in our tests on other compounds of early transition metals HSE06 was usually wider than the measured gap, mostly an edge of absorption, by 0.4 to 1.0 eV."}, "notes": ["The change that spin–orbit coupling makes to the gap is from HSE06 made self-consistent with it.", "In our tests on five halides of Tl or Pb, HSE06's gap with the coupling was 0.4 to 1.0 eV narrower than the measured one."], "values": {"band_gap_eV": 2.47, "gap_type": "direct", "valence_top_at": "Γ", "conduction_bottom_at": "Γ", "least_direct_gap_eV": 2.47, "band_gap_with_spin_orbit_eV": 2.34, "least_direct_gap_with_spin_orbit_eV": 2.34}, "structure": {"cell": {"a": 10.218}, "sites": [["Tl", "8c", 0.25, 0.25, 0.25], ["Ti", "4a", 0, 0, 0], ["Br", "24e", 0.2448, 0, 0]], "relaxed_in": "r²SCAN+rVV10", "starting_structure": "a calculated one, made by putting other elements into a structure from the Materials Project or the Crystallography Open Database and relaxing it with the learned potential PET-OMat"}, "ground_state": {"method": "r²SCAN+rVV10", "program": "dft", "energy_above_hull_meV_per_atom": 0, "band_gap_eV": 1.61, "band_gap_with_spin_orbit_eV": 1.51, "magnetic_order": "none"}, "notes_on_the_results": {"notes": ["The valence bands are as high at X, to within 0.01 eV."]}, "run_times": {"this_property": ["HSE06 single point, 2 runs (9 atoms): 4 s (16 k-points) and 11 s (4×4×4 k-mesh) on 16 vCPUs.", "HSE06+SOC single point (9 atoms, 16 k-points): 15 s on 16 vCPUs (AMD EPYC).", "Together these used 8.0 vCPU-minutes."]}}